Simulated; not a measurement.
{"formula": "Mg6ZrS8", "space_group": "Fm-3m", "property": "Seebeck coefficient against doping and temperature", "of": {"carriers": "electrons"}, "method": {"name": "Boltzmann equation at a constant relaxation time, on HSE06's bands with spin–orbit coupling, as our own script fitted them to its levels and r²SCAN's", "program": "The DFT code and BoltzTraP2 26.3.1", "known_error": "In our only tests with gaps over 1 eV in r²SCAN, on three oxides and TiCoSb, whose gaps reach 2.2 eV, it fell short of all 14 measured coefficients, typically by a third."}, "notes": ["BoltzTraP2 interpolated the bands from 107 k-points that symmetry leaves distinct, and misses further points near the edges by about 1 meV.", "Each mass is that of one parabolic band with as many electrons and the same conductivity or Seebeck coefficient.", "While one sign of carrier conducts, the coefficient depends on how the relaxation time changes with energy, and not on its length. The second set of values has scattering in proportion to the density of states, which in doped crystals missed measurements by more, nearly always falling short, and sometimes had the wrong sign.", "The highest power factor is sought among the dopings of 10¹⁷ to 10²¹ per cm³ that give the coefficient the carriers' own sign, and leave the Fermi level within 0.5 eV of the gap.", "Doping only moves the Fermi level in the static crystal's bands, which is crude at 10²¹ per cm³. Phonon drag and polarons are left out, and whether the crystal can be so doped or so heated isn't calculated.", "The remaining notes are on the crystal's structure and ground state.", "The gap in r²SCAN is typically 20 to 30% too narrow, by our tests."], "structure": {"cell": {"a": 10.441}, "sites": [["Mg", "24d", 0, 0.25, 0.25], ["Zr", "4a", 0, 0, 0], ["S", "8c", 0.25, 0.25, 0.25], ["S", "24e", 0.2457, 0, 0]], "relaxed_in": "r²SCAN", "starting_structure": "a calculated one, made by putting other elements into a structure from the Materials Project or the Crystallography Open Database and relaxing it with the learned potential PET-OMat"}, "values": {"net_doping_per_cm3": [1e+18, 1e+19, 1e+20, 1e+21], "seebeck_coefficient_microvolt_per_K": {"300 K": [-663, -465, -268, -87], "600 K": [-730, -531, -333, -141], "900 K": [-766, -568, -370, -174]}, "seebeck_coefficient_with_scattering_by_density_of_states_microvolt_per_K": {"300 K": [-637, -439, -245, -72], "600 K": [-706, -507, -310, -117], "900 K": [-740, -542, -344, -147]}, "conductivity_over_relaxation_time_1e18_per_ohm_m_s": {"300 K": [0.031, 0.31, 3.0, 27], "600 K": [0.027, 0.27, 2.7, 25], "900 K": [0.024, 0.24, 2.4, 22]}, "fermi_level_above_the_conduction_band_bottom_eV": {"300 K": [-0.14, -0.08, -0.02, 0.08], "600 K": [-0.33, -0.21, -0.09, 0.06], "900 K": [-0.54, -0.36, -0.18, 0.03]}, "conductivity_mass_in_electron_masses": {"300 K": [0.91, 0.91, 0.92, 1.0], "600 K": [1.0, 1.0, 1.0, 1.1], "900 K": [1.2, 1.2, 1.2, 1.3]}, "seebeck_mass_in_electron_masses": {"300 K": [3.7, 3.7, 3.7, 3.0], "600 K": [3.1, 3.1, 3.1, 2.8], "900 K": [2.8, 2.8, 2.7, 2.5]}, "highest_power_factor_over_relaxation_time_1e10_W_per_m_K2_s": {"300 K": 28, "600 K": 51, "900 K": 66}, "doping_at_that_power_factor_per_cm3": {"300 K": 3e+20, "600 K": 7e+20, "900 K": 9e+20}, "seebeck_coefficient_at_that_power_factor_microvolt_per_K": {"300 K": -166, "600 K": -175, "900 K": -180}, "gap_of_these_bands_eV": 2.96}, "ground_state": {"method": "r²SCAN", "program": "dft", "energy_above_hull_meV_per_atom": 17, "magnetic_order": "none"}, "notes_on_the_results": {"notes": ["The bands are r²SCAN's, corrected by a fit to HSE06's own levels at 33 k-points. Near the edges the fit misses a point that is left out of it by about 2 meV, on average.", "The bands have a gap of 2.96 eV, against a gap of 2.36 eV in r²SCAN with spin–orbit coupling.", "Within 0.3 eV of their bottom, the conduction bands have minima at X (3 valleys), at Γ (one valley, 0.03 eV higher) and at Γ (one valley, 0.08 eV higher). Valleys with a barrier of under 15 meV between them count as one."]}, "run_times": {"this_property": ["r²SCAN+SOC single point with band energies, 3 runs (15 atoms, 3×3×3 k-mesh): from 8 s (bands at 10 k-points) to 26 s (bands at 67 k-points) on 16 vCPUs (AMD EPYC), summing to 56 s.", "r²SCAN+SOC single point with band energies (15 atoms, 3×3×3 k-mesh, bands at 3 k-points): 11 s on 4 vCPUs (AMD EPYC).", "Gaussian-process model of a hybrid's correction to the bands, 3 runs: 1 s each on 4 vCPUs, summing to 3 s.", "HSE06+SOC single point with band energies, 2 runs (15 atoms, 16 k-points, light settings): 58 s (bands at 12 k-points) and 92 s (bands at 18 k-points) on 16 vCPUs (AMD EPYC).", "BoltzTraP2, band interpolation and Boltzmann transport (15 atoms, 14 bands, 107 irreducible k-points): 6 s on 4 vCPUs (Intel Xeon).", "BoltzTraP2, band interpolation and search for valleys (15 atoms, 14 bands, 107 irreducible k-points): 3 s on 4 vCPUs (Intel Xeon).", "Together these used 56 vCPU-minutes."]}}